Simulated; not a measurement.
{"formula": "Ti2MnPt", "space_group": "Fm-3m", "property": "Bader charges", "method": {"name": "r²SCAN, with Bader's analysis of the density", "program": "our DFT code", "known_error": "In our tests on over 100 crystals, our DFT code's and VASP's mean charges of an element differed by 0.01 e in the median, and by about 0.3 e at most, in perchlorates, where our DFT code's match a calculation with all the electrons."}, "notes": ["A Bader charge is not an oxidation state: in a salt it's usually smaller, and in an alloy it also counts how the atoms share the space.", "Our own script averages the atoms' charges, and gives any maximum of the density on a bond between two like atoms of a non-metal or metalloid to those atoms.", "Electrons between the atoms, as in an electride, count as an atom's unless the density has a maximum there.", "The values leave out spin–orbit coupling.", "The remaining notes are on the crystal's structure and ground state.", "r²SCAN can give a metal moments that are too large, or that the real one lacks, and can choose the wrong order."], "structure": {"cell": {"a": 6.225}, "sites": [["Ti", "8c", 0.25, 0.25, 0.25], ["Mn", "4a", 0, 0, 0], ["Pt", "4b", 0.5, 0.5, 0.5]], "relaxed_in": "r²SCAN", "starting_structure": "a calculated one from the Alexandria database"}, "values": {"mean_charges_e": {"Ti": 1.35, "Mn": -0.42, "Pt": -2.28}, "mean_basin_volumes_Å3": {"Ti": 10.1, "Mn": 15.5, "Pt": 24.7}}, "ground_state": {"method": "r²SCAN", "program": "our DFT code", "energy_above_hull_meV_per_atom": 88, "magnetic_order": "ferrimagnetic"}, "notes_on_the_results": {"notes": ["The remaining notes are on the crystal's structure and ground state.", "Another structure of this formula, one from OQMD in space group P4/mmm, lies 66 meV per atom below the crystal."]}, "run_times": {"this_property": ["Our DFT code, r²SCAN single point with Bader charges (4 atoms, 15×15×15 k-mesh, spin-polarised): 66 s on 4 vCPUs (Intel Xeon)."]}}